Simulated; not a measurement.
{"formula": "TiCo6P4", "space_group": "P-6m2", "property": "magnetic ordering temperature, exchange couplings and magnons", "method": {"name": "r²SCAN linear response, with a classical Monte Carlo", "program": "The DFT code and UppASD 6.0.2"}, "notes": ["The spins are turned slightly, with all the electrons free to relax, and the energy is mapped on E = −Σ J e·e over pairs of unit vectors, so a positive J favours parallel spins.", "The Curie–Weiss temperature is much rougher than an ordering temperature, and can have the wrong sign where couplings compete.", "A coupling's neighbours are the number of such pairs that an atom of its first site has, on average.", "An element's sites are numbered as they come in the structure.", "The remaining notes are on the crystal's structure and ground state.", "r²SCAN puts the magnetic metals Cr, Fe and Co too low in energy beside many of their compounds, so one that has been made can seem unstable, most of all where that element is among its competing phases.", "r²SCAN can give a metal moments that are too large, or that the real one lacks, and can choose the wrong order."], "caution": "Some of these results are doubtful; see the notes after them.", "values": {"curie_temperature_K": 197, "mean_field_temperature_K": 293, "curie_weiss_temperature_K": 292, "model_keeps_the_order": true, "magnon_bandwidth_meV": 355, "spin_wave_stiffness_meV_Å2": 329, "exchange_stiffness_pJ_per_m": 4.4, "mean_spins_with_what_they_induce_μB": {"Co1": 0.53, "Co2": 0.81}, "chief_couplings": [{"pair": "Co1–Co1", "distance_Å": 2.57, "neighbours": 2, "J_meV": 1.7}, {"pair": "Co1–Co1", "distance_Å": 3.39, "neighbours": 2, "J_meV": -6.0}, {"pair": "Co1–Co1", "distance_Å": 5.15, "neighbours": 4, "J_meV": 3.4}, {"pair": "Co1–Co2", "distance_Å": 2.6, "neighbours": 4, "J_meV": 10.9}, {"pair": "Co2–Co2", "distance_Å": 2.61, "neighbours": 2, "J_meV": 17.9}, {"pair": "Co2–Co2", "distance_Å": 3.39, "neighbours": 2, "J_meV": -4.9}, {"pair": "Co2–Co2", "distance_Å": 3.84, "neighbours": 2, "J_meV": 4.7}]}, "structure": {"cell": {"a": 6.446, "c": 3.387}, "sites": [["Ti", "1a", 0, 0, 0], ["Co", "3j", 0.534, 0.466, 0], ["Co", "3k", 0.1986, 0.8014, 0.5], ["P", "1c", "1/3", "2/3", 0], ["P", "3k", 0.8154, 0.1846, 0.5]], "relaxed_in": "r²SCAN", "starting_structure": "a calculated one, made by putting other elements into a structure from the Materials Project or the Crystallography Open Database and relaxing it with the learned potential PET-OMat"}, "ground_state": {"method": "r²SCAN", "program": "dft", "energy_above_hull_meV_per_atom": 32, "magnetic_order": "ferromagnetic"}, "notes_on_the_results": {"notes": ["In this calculation it is a metal. The moment on Ti (0.59 μB) counts as induced, and not as a spin. Induced moments are by Hirshfeld's partitioning.", "All of one atom's couplings add up to: Co1 +45.8, Co2 +93.4 meV. The model fades them out between 12 and 24 Å, and each sum is of the faded ones, though the chief couplings are given whole.", "In the model this order is stable against every small turn, so no spiral, canting or other order lies lower.", "Moments this small change their size as they turn, which the model leaves out, so the temperatures may be wrong by a factor of two or more.", "The magnons are from linear spin-wave theory without anisotropy. Their stiffness is the geometric mean of three principal values that run from 270 to 360 meV Å². The higher magnons would be broadened by the electrons' spin flips. The model holds these small moments at a fixed size, so its magnons may be far off.", "The response is on a k-mesh of 960 points, with a smearing of 0.1 eV.", "A metal's distant couplings converge slowly. In our test on 142 metals of up to 16 atoms, by the force theorem, a k-mesh 1.5 times as fine, with the couplings faded out by 36 Å, changed the mean-field temperature by a median 1%. It changed those stiffnesses and magnon speeds that we would give as values by a median 3%, and one in ten by over 14%, and it reversed the order's stability against small turns in 9 of the metals."]}, "run_times": {"this_property": ["r²SCAN single point (11 atoms, 200 k-points, spin-polarised, light settings): 16 s on 4 vCPUs (AMD EPYC).", "r²SCAN single point with exchange couplings (11 atoms, 960 k-points, spin-polarised): 9.7 min on 8 vCPUs (Intel Xeon).", "UppASD, classical Heisenberg Monte Carlo temperature scan with the model's ground state and spin waves (6 spins and 8,472 couplings per cell, supercells of some thousands of spins): 6.4 min on 4 vCPUs (AMD EPYC).", "Together these used 1.7 vCPU-hours."]}}